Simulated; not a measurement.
{"formula": "InNbO4", "space_group": "P2/c", "property": "point defect", "of": {"defect": "Ti on Nb's site"}, "method": {"name": "HSE06 supercell at one k-point, with the atoms relaxed from where r²SCAN left them after a search in PBEsol, and corrected for its size, with r²SCAN's changes of energy in a larger supercell of 240 atoms", "program": "VASP 6.6.1, with our DFT code for the band gap and the permittivities, and pydefect 0.10.1 for the correction", "known_error": "Only two deep acceptors' levels were checked, which were 0.06 and 0.13 eV deeper than measured; it binds localised holes less deeply than our study in r²SCAN, by up to 2 eV in the widest gaps; those tests had no larger supercell and no relaxation in the hybrid."}, "notes": ["Charges from +3 to −1 were calculated, in a supercell of 96 atoms whose images lie 11.3 Å apart. There, at one mean-value k-point, away from Γ, VASP relaxed 36 defect structures with PBEsol, and then, with r²SCAN, the best at each charge that the defect held. A relaxation stops, often at its first step in the second functional, once it is predicted to gain under 4 meV more in the first or 8 meV in the second, and that gain is counted. One that runs out of steps may have up to 50 meV left. The size correction (after Kumagai and Oba) uses a static permittivity of 16 to 26 by axis.", "Where Ti has a partly filled d or f shell, its levels are less sure, since its starting structures and spins come from semilocal functionals, and a hybrid too can misplace such a shell.", "This Ti has no valence electron left to give once the defect's charge is −1, so at +1 and +3 the further holes are on the host's atoms. Only the nearest neighbours are listed, so longer bonds may be left out.", "In such a compound of Nb, HSE06's gap may be too wide as well as too narrow, and the levels' depths err with it.", "The remaining notes are on the crystal's structure and ground state.", "In a wide-gap oxide of Ti, V, Nb, Ta, Mo or W, the gap in r²SCAN is typically 0 to 15% below the measured edge of absorption, by our tests."], "caution": "Some of these results are doubtful; see the notes after them.", "structure": {"cell": {"a": 4.858, "b": 5.798, "c": 5.153, "beta": 91.02}, "sites": [["In", "2e", 0, 0.1811, 0.25], ["Nb", "2f", 0.5, 0.6782, 0.25], ["O", "4g", 0.2403, 0.1188, 0.5985], ["O", "4g", 0.2851, 0.3974, 0.0615]], "relaxed_in": "r²SCAN", "starting_structure": "a measured one from the Crystallography Open Database"}, "values": {"host_band_gap_eV": 4.87, "stable_charges": [3, 1, -1], "transition_levels": [{"charges": "+3/+1", "above_valence_band_eV": 0.86, "below_conduction_band_eV": 4.01}, {"charges": "+1/-1", "above_valence_band_eV": 1.27, "below_conduction_band_eV": 3.6}]}, "ground_state": {"method": "r²SCAN", "program": "our DFT code", "energy_above_hull_meV_per_atom": 0, "magnetic_order": "none"}, "notes_on_the_results": {"notes": ["VASP then relaxed the perfect cell and six of the defect's structures in HSE06, on the same lattice. The perfect cell's atoms moved by up to 0.02 Å, which gained 0.12 eV, and the defect's structures were given the same moves beforehand. The valence-band top is the perfect cell's highest level, moved by r²SCAN's step from its k-point to the true top. The gap of 4.87 eV is HSE06's by our DFT code on r²SCAN's structure, plus the 0.07 eV by which relaxing widened it at the cell's k-point.", "With r²SCAN, VASP also relaxed the states that are stable or nearly so in a larger supercell, of 240 atoms whose images lie 15.5 Å apart, and corrected them likewise. That changed their energies by −0.04 eV at +3, −0.04 eV at +2, −0.04 eV at +1, +0.02 eV at 0 and −0.02 eV at −1. HSE06 wasn't run in that cell, and its energies at those charges are given the same changes.", "As the Fermi level rises through the gap, the defect's charge goes from +3 to +1, then −1. (+3/+1) lies 0.86 eV above the valence-band top and 4.01 eV below the conduction-band bottom. It takes more than one electron at once (negative U), and there the charge +2 lies 0.20 eV higher. (+1/−1) lies 1.27 eV above the valence-band top and 3.60 eV below the conduction-band bottom. It takes more than one electron at once (negative U), and there the charge 0 lies 0.21 eV higher.", "Counting from the valence-band top, the study from r²SCAN's energies, in HSE06's gap of 4.80 eV on r²SCAN's structure, has (+3/+1) at 0.79 eV; (+1/0) at 1.12 eV; (0/−1) at 1.14 eV. That study's energy at a charge of 0 isn't plain r²SCAN's, whose self-interaction tends to spread a carrier. The trapped hole's energy is taken from its orbital, as calculated in the same structure without that carrier.", "At a charge of −1, it has 6 O at 1.85 to 2.15 Å, where Nb had 6 O at 1.87 to 2.15 Å. At a charge of +1, it has 6 O at 1.78 to 2.27 Å, where Nb had 6 O at 1.87 to 2.15 Å, and lies 0.4 Å off the site, and one O atom has moved 1.2 Å off its site, and two O have formed a bond of 1.45 Å. At a charge of +3, it has 5 O at 1.80 to 2.10 Å, where Nb had 6 O at 1.87 to 2.15 Å (of which 1 O is now 2.29 Å away), and lies 0.5 Å off the site, and one O atom has moved 1.6 Å off its site, and two O have formed a bond of 1.42 Å.", "The defect's own relaxation in HSE06 gained 0.08 eV at +3, 0.07 eV at +2, 0.03 eV at +1, 0.03 eV at 0 and 0.01 eV at −1. With self-interaction taken out, the study in r²SCAN traps a hole 1.14 eV from the valence-band top, at a charge of 0. Methods can differ by half an eV or more on such a carrier, even on one structure.", "The following capture's numbers are only for information, and aren't settled, since one of its two states isn't counted as stable. At a charge of 0 the defect can capture an electron from the conduction-band bottom, which frees 3.81 eV. The atoms then move, by 3.0 amu^½ Å in mass-weighted distance, and give 1.51 eV to phonons, so the emission peaks at 2.30 eV. Of that relaxation, 0.32 eV is the correction for the cell's size, mostly for the ions' polarisation beyond it. The motion and its forces are only those within the cell. By the forces that set off that motion, the phonons' mean energy is 50 meV, and so the Huang–Rhys factor is 30. That makes the band 0.65 eV wide at half its height in the cold, and 0.75 eV at 300 K. The two states' parabolas cross 0.88 eV up, which is the classical barrier to capture without light. Any error in HSE06's gap passes into these energies. This capture is at the level (0/−1), 1.06 eV above the valence-band top and 3.81 eV below the conduction-band bottom. That isn't among the levels above, since the state at a charge of 0 misses being stable by 0.21 eV where it comes nearest. In that state, with one unpaired electron and 81% of the atoms' spin on one O, it has 6 O at 1.81 to 2.15 Å, where Nb had 6 O at 1.87 to 2.15 Å, and lies 0.3 Å off the site."]}, "run_times": {"this_property": ["Our DFT code, r²SCAN single point (12 atoms, 72 k-points): 4 s on 4 vCPUs (AMD EPYC 9R45).", "Our DFT code, HSE06 single point with band energies (12 atoms, 36 k-points, bands at 12 k-points): 70 s on 16 vCPUs (AMD EPYC).", "Our DFT code, r²SCAN single point with band energies (12 atoms, 128 k-points, bands at 4 k-points): 10 s on 4 vCPUs (AMD EPYC).", "Our DFT code, r²SCAN DFPT Γ-point phonons, permittivity and Born charges with their ground state (12 atoms, 72 k-points, further k-points of its own for the field's response): 79 s on 4 vCPUs (Intel Xeon Platinum 8375C).", "pydefect, finite-size charge corrections, 56 runs: 2 to 5 s each on 4 vCPUs, summing to 2.5 min.", "Its runs, timed or not, include those on the perfect crystal, and the semilocal search for the defect's structures."]}}